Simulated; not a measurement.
{"step": "CCCHCCF2* → CCCHCCF* + F*", "face": "θ-CuAl₂(001)", "about": "Part of a network of reactions for the thermal atomic layer deposition of CuAl2 on itself. The slab was cut from the crystal at rev-vdW-DF2's lattice (a = 6.044, c = 4.870 Å), and is 7.1 Å thick, with its lowest 55% of atoms held and Al outermost. In rev-vdW-DF2 it had the lowest surface energy of 29 endings of 9 low-index faces that aren't polar, each in its smallest cell, at chemical potentials midway between those of the film's equilibria with its two neighbouring solids. In rev-vdW-DF2's tests of this slab with Cl, CO and an adatom, a finer k-mesh than the energies' moved an energy of adsorption by up to 0.07 eV (5.8%), a wider cell (where the site was the same) by 0.02 eV (1.8%), and more held layers by 0.10 eV (8.0%), where the percentages are of those energies' mean size. The film is taken to be this form of the crystal, though it may grow in another, or be amorphous.", "method": "Plane-wave PAW DFT in our DFT code. rev-vdW-DF2 made the structures and vibrations, from starts that learned potentials proposed, and r²SCAN+rVV10, optB88-vdW and RPBE are single points on those structures. optB88-vdW is close kin to rev-vdW-DF2, so their agreement shows little, and RPBE has no dispersion, so it binds large fragments too weakly. A star marks what is adsorbed. Each fragment is alone in its cell on a clean face, where a film that grows is crowded and rough. Energies are electronic, with no zero-point energy unless they say so. The slab is Al64Cu24, with its lowest 48 atoms held, in a cell of 1.46 nm² by 25 Å, with a dipole correction. Its k-mesh is 3×3 for structures and 3×3 for energies, which are extrapolated from a Gaussian smearing of 0.2 eV. Each energy had a search for lower electronic states. rev-vdW-DF2's also tested for a magnet, and the other methods have spin only where it found one. Wavenumbers are with the slab held still, so by the reduced mass the stretch of a bond to one of its atoms is too low, by up to about half where that atom is much the lighter. Reactants and products are each at their lowest found, and apart, from runs that aren't among those timed here. Atoms count as bonded within 1.22 times the sum of their covalent radii plus 0.1 Å, and hollows of different stacking aren't told apart.", "search": "The learned potential PET-MAD began 18 scans and 40 guesses with the bonds half made, and refined the lowest, which it also tried at 24 other places. Another learned potential climbed from 32 copies of the lowest tops. DFT tried 2 of the lowest paths, and a lower one may exist. Moves between sites and conformers are taken to be faster than the step. One calculator jumped between all these structures, which is the likely cause of any warning on its trajectory's energy.", "known_errors": ["Against 15 barriers of small molecules on Ru, Rh, Ir and NiAl, derived from measurements (three are those of functionals that match molecular beams, one of them RPBE), the mean absolute error was 0.41 eV (46% of the mean size) in rev-vdW-DF2, 0.50 (55%) in r²SCAN+rVV10, 0.35 (39%) in optB88-vdW and 0.16 (18%) in RPBE. On average rev-vdW-DF2 put the 7 from the gas 0.56 eV (77%) too low, the 5 splittings on the surface 0.29 eV (31%) too low and the 3 recombinations 0.28 eV (22%) too high. In rev-vdW-DF2, 29 differences between them of over 0.2 eV (0.87 on average) were 58% off, and 86% had the right sign. So rev-vdW-DF2 missed our pass mark (0.2 eV and 25%, with differences under 50% off and 85% right in sign). RPBE met it. Trends between faces are barely tested. No measured case had a halogen, a precursor or a large ligand, or was on Mo or a silicide.", "A random 162 steps were searched again on PET-MAD alone, about three times as hard and from another seed. In rev-vdW-DF2 its top was over 0.1 eV lower (about 14% of a typical barrier) in 24, and that much higher in 11. Only 10 of the lower ones were converged saddles that lead to the products, and those were at most 0.5 eV lower.", "As a test of the program alone, VASP made r²SCAN+rVV10 single points on the same structures for 1099 steps of smaller fragments without spin. Its barriers differed from our DFT code's by a mean 0.004 eV (0.6% of their mean size), and by at most 0.03."], "outcome": "The top is a saddle that was converged on DFT's forces, with a negative curvature along its mode. DFT relaxations from its two sides gave the structures before and after it. Those could stop at 0.05 eV/Å, so either may be a shelf and no true minimum.", "top_above_the_reactants_eV": {"rev-vdW-DF2": 0.27, "r²SCAN+rVV10": 0.33, "optB88-vdW": 0.25, "RPBE": 0.32, "range": "0.08 eV, 27% of their mean size (0.08 eV without RPBE)"}, "reaction_energy_eV": {"rev-vdW-DF2": -1.9, "r²SCAN+rVV10": -1.97, "optB88-vdW": -2.08, "RPBE": -2.2, "range": "0.30 eV, 15% of their mean size (0.18 eV without RPBE)", "signs": "agree"}, "rates": {"about": "By transition-state theory, at kT/h over the highest in free energy of the top and the two sides, with no tunnelling, diffusion or count of equivalent paths. Where two fragments meet, a constant is per site, and is to be multiplied by both coverages. The adsorbate's atoms vibrate harmonically on a rigid slab, with imaginary modes and those under 50 cm⁻¹ raised to that, which understates the entropy of what is loosely bound.", "°C": [200, 300, 400], "forward": {"rev-vdW-DF2_zero_point_change_to_the_top_eV": -0.03, "rev-vdW-DF2_prefactor_over_the_top_at_300_°C_per_s": "4.1e+12", "log10_rate_constant_per_s": {"rev-vdW-DF2": [10.0, 10.5, 10.8], "r²SCAN+rVV10": [9.4, 10.0, 10.4], "optB88-vdW": [10.3, 10.7, 11.0], "RPBE": [9.6, 10.1, 10.5], "range": [0.9, 0.7, 0.6], "range_without_RPBE": [0.9, 0.7, 0.6]}}, "backward": {"rev-vdW-DF2_zero_point_change_to_the_top_eV": -0.02, "rev-vdW-DF2_prefactor_over_the_top_at_300_°C_per_s": "3.2e+11", "log10_rate_constant_per_s": {"rev-vdW-DF2": [-11.5, -7.5, -4.7], "r²SCAN+rVV10": [-12.8, -8.6, -5.6], "optB88-vdW": [-13.0, -8.8, -5.8], "RPBE": [-15.1, -10.4, -7.2], "range": [3.6, 2.9, 2.5], "range_without_RPBE": [1.5, 1.3, 1.1]}}}, "in_rev-vdW-DF2": {"apart": {"CCCHCCF2*": "C to 2 Al and 1 Cu (×2); C to 1 Al (×2); C to 2 Al", "CCCHCCF*": "C to 2 Al (×2); C to 1 Al", "F*": "F to 1 Al"}, "along_the_path": {"before": {"eV_against_the_top_on_the_structures_mesh": -0.27, "parting_C6–F8_Å": 1.41, "bonded": "C to 2 Al and 1 Cu (×2); C to 1 Al (×2); C to 2 Al"}, "top": {"eV_against_the_top_on_the_structures_mesh": 0.0, "parting_C6–F8_Å": 1.62, "bonded": "C to 2 Al and 1 Cu (×2); C to 1 Al (×2); C to 2 Al; F to 1 Al"}, "after": {"eV_against_the_top_on_the_structures_mesh": -1.62, "parting_C6–F8_Å": 3.84, "bonded": "C to 2 Al and 1 Cu; C to 2 Al (×2); C to 1 Al (×2); F to 2 Al"}}, "at_the_top": {"bonds_to_the_slab_Å": {"C1–Al(s)": [1.97, 2.02], "C1–Cu(s)": [2.1], "C2–Al(s)": [2.05, 2.51], "C2–Cu(s)": [2.24], "C3–Al(s)": [2.23], "C5–Al(s)": [2.04, 2.06], "C6–Al(s)": [2.09], "F8–Al(s)": [2.19]}, "own_bonds_Å": {"C1–C2": 1.43, "C2–C3": 1.44, "C3–H4": 1.1, "C3–C5": 1.42, "C5–C6": 1.46, "C6–F7": 1.36, "C6–F8": 1.62}, "bader_charge_e": -4.3, "bader_charges_e": {"C1": -1.45, "C2": -0.74, "C3": -0.2, "H4": 0.06, "C5": -0.99, "C6": 0.32, "F7": -0.64, "F8": -0.67}, "work_function_eV": {"clean": 4.06, "with_it": 4.39}, "d_band_centre_of_the_bonded_atoms_when_clean_eV": -3.8, "largest_move_of_a_slab_atom_Å": 0.47, "wavenumbers_cm-1": "169i 132 163 179 255 258 297 328 346 388 438 450 528 587 638 741 799 960 1013 1101 1187 1255 1346 2980", "structure_Å": "C1 0.00 0.00 0.88; C2 1.34 -0.47 1.05; C3 2.40 0.21 1.75; H4 2.13 0.91 2.55; C5 3.76 0.05 1.38; C6 4.90 0.77 1.93; F7 4.77 1.26 3.19; F8 5.91 -0.48 2.13; Cu(s) 0.76 -0.03 -1.07; Al(s) -1.54 -1.01 0.19; Al(s) -0.41 1.91 0.38; Al(s) 1.74 -2.28 0.17; Al(s) 2.93 0.93 -0.29; Al(s) 4.94 -1.23 0.31; Al(s) 5.75 1.87 0.36"}}, "run_times": ["a search for a fragment's poses with the learned potential PET-MAD (96 atoms): 1,090 s on 16 vCPUs (AMD EPYC).", "a search for a step's saddles with the learned potential PET-MAD (96 atoms): 1,305 s on 16 vCPUs (AMD EPYC).", "rev-vdW-DF2 search for a saddle and its ends in our DFT code, with the learned potential PET-MAD choosing the steps (96 atoms): 1,280 s on 16 vCPUs (AMD EPYC).", "rev-vdW-DF2 relaxation of a slab in our DFT code (88 atoms): 45 s on 16 vCPUs (AMD EPYC).", "rev-vdW-DF2 single point on a slab in our DFT code, with a search for lower electronic states, 3 runs (88 to 96 atoms): 29 to 385 s each on 16 vCPUs (AMD EPYC).", "r²SCAN+rVV10 single point on a slab in our DFT code, with a search for lower electronic states, 2 runs (88 to 96 atoms): 112 to 184 s each on 16 vCPUs (AMD EPYC).", "optB88-vdW single point on a slab in our DFT code, with a search for lower electronic states, 2 runs (88 to 96 atoms): 32 to 105 s each on 16 vCPUs (AMD EPYC).", "RPBE single point on a slab in our DFT code, with a search for lower electronic states, 2 runs (88 to 96 atoms): 34 to 56 s each on 16 vCPUs (AMD EPYC).", "searches for saddles and their ends with a learned potential, and not DFT (96 atoms): 31 s on one shared H100.", "rev-vdW-DF2 force constants of an adsorbate by finite differences in our DFT code, 2 runs (96 atoms): 841 to 845 s each on 16 vCPUs (AMD EPYC)."]}